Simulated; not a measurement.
{"molecule": "Ru(dmbd)", "what": "How (2,3-dimethylbutadiene)ruthenium ionises, takes up an electron and breaks into ions, in the gas", "formula": "C6H10Ru", "ligands": {"dmbd": "2,3-dimethylbutadiene"}, "about": "Each species is calculated as one molecule in vacuum, in its lowest form found. Molecules are chosen to fill series, and some have never been made.", "series": ["The ions of RuL (L neutral), in the gas", "The ions of Ru(dmbd)(CO)ₙ, in the gas", "Ions by the loss of L from RuL (L neutral), in the gas", "Ions by the loss of dmbd from Ru(dmbd)(CO)ₙ, in the gas"], "method": {"program": "PySCF 2.15.1, with density fitting. Our own code converges most of its orbitals, by direct minimisation, moves the atoms, and does some of its sums in a faster order.", "structures": "Relaxed in ωB97X-D3(BJ) and def2-TZVP (def2-SVP on C and H past 12 atoms), with core potentials beyond Kr, and with diffuse s and p functions for an anion. Differences of its forces gave the harmonic vibrations. Hirshfeld's charges and spins rest on spherical, spin-restricted Hartree–Fock atoms in their ground configurations, with fractional fillings.", "search": "A neutral's shapes, conformers and spins were searched with the learned potential OrbMol-v2, and then with DFT. Each ion was relaxed in its likely spins, first in def2-SVP, from the neutral's structure, from forms that the potential proposed and, with up to 8 atoms, from stretched and bent ones. It's the lowest form that any start reached, even if its bonds changed. Other isomers weren't searched for, and may lie lower.", "energies": "Differences of single points on those structures, with all electrons and scalar relativity (X2C), in x2c-TZVPPall with diffuse s, p and d functions (on H, x2c-TZVPall with a diffuse s). Each electronic state is the lowest found in ωB97X-D3(BJ), and the other methods start from it. Open shells are unrestricted, and so is a singlet where that was found to lower it. The main method is ωB97M-V, whose VV10 term is added after convergence, and B2GP-PLYP is a double hybrid. Each species has the spin that is lowest in ωB97M-V, unless all three other functionals put another lower. PBE0, and r²SCAN more so, tend to spread a hole or an extra electron too widely, which makes such ions too stable. An anion counts only if it holds its electron, in ωB97M-V and at its own structure, since the energy of one that doesn't depends on the basis.", "CCSD(T)": "On BHandHLYP's determinant of the same state, in x2c-QZVPPall with diffuse s to f functions (on H, x2c-TZVPPall with diffuse s and p). The empty orbitals are cut to the natural ones with fillings over about 10⁻⁴, and MP2 adds the rest. The valence is correlated, with the outer core of groups 1 to 12 and the filled d shell of groups 13 and 14. It isn't extrapolated to a complete basis.", "shared_terms": "Every method's value includes the same spin–orbit shift, from two-component X2C with Boettger's screening, in a split-valence basis, with 30% exact and 70% non-collinear Slater exchange, whose spin part is scaled where a transition metal's spin would otherwise change. In tests that scaling itself lowered a state by up to 0.14 eV (2% of an ionisation energy), and which states had it isn't recorded. The shift can also miss much of a degenerate level's lowering, which matters most in small radicals of heavy metals. Adiabatic values and thresholds are for 0 K, with the same unscaled zero-point energies. Vertical ones have none. An affinity is positive where the anion lies below the neutral.", "neutrals_whose_search_was_refined_in_PBE0-D3(BJ)_in_dft": ["Ru(dmbd)", "dmbd"]}, "checks_against_measurements": ["On 24 measured vertical ionisation energies of transition metals' compounds (d⁰ and d¹⁰ halides and oxides, metallocenes and two carbonyls), ωB97M-V is off by a mean of 0.22 eV (2.3%), which passes the limit of 5% that was set beforehand, as do its trends. It had no case like this one, so this counts as unchecked.", "On 23 measured adiabatic ionisation energies of transition metals' compounds (small oxides, carbonyls, Cp compounds and three monofluorides), ωB97M-V is off by a mean of 0.22 eV (2.9%), which passes the limit of 5% that was set beforehand, as do its trends. It had no case like this one, so this counts as unchecked.", "On 36 measured adiabatic electron affinities of transition metals' compounds (mostly oxides and carbonyls, with only two halides), ωB97M-V is off by a mean of 0.20 eV (9.8%), which passes the limit of 12% that was set beforehand, as do its trends. It had no case like this one, so this counts as unchecked.", "On 14 measured vertical detachment energies (two thirds of them of metal halides' closed-shell anions), ωB97M-V is off by a mean of 0.13 eV (2.7%), but that is too few to judge. It gave no value for 1 more. Its mean signed error is -2.0%, and its largest is 0.22 eV. Its differences between related molecules are 17% off, and 5 of the 5 that are clearly not zero have the right sign. The other methods' mean errors are PBE0-D3(BJ) 11.1% on 14, r²SCAN-D4 15.0% on 14, B2GP-PLYP-D3(BJ) 5.4% on 14, CCSD(T) 1.2% on 14.", "On 16 measured thresholds of dissociative ionisation (of halomethanes, three hydrides and three carbonyls), ωB97M-V is off by a mean of 0.25 eV (2.1%), which passes the limit of 3% that was set beforehand, as do its trends. It had no case like this one, so this counts as unchecked.", "Vertical affinities and the other thresholds have no check of their own."], "check_of_the_search": "120 of these molecules, of up to 25 atoms, were drawn at random and calculated again from other starts, with twice the search. Of 63 main-group ones, 59 kept their ionisation energies and adiabatic affinity within 0.05 eV (about 0.5% of an ionisation energy), and in 1 a value changed by over 0.2 eV or only one search found the ion. Of 57 with a transition metal, 54 kept their ionisation energies and adiabatic affinity within 0.05 eV (about 0.5% of an ionisation energy), and in none a value changed by over 0.2 eV or only one search found the ion.", "check_in_a_second_code": "Psi4 1.11 repeated ωB97M-V's single points for 56 small molecules drawn at random, from its own first guess and with no search for the electronic state. Of 99 adiabatic ionisation energies and affinities, 88 agree within 0.02 eV (about 0.2% of an ionisation energy, or 1% of an affinity), and 9 differ by over 0.1 eV. In 8 of those Psi4's total energies are the higher, as they would be if it stopped in a higher state. The median difference is 0.3 meV. ", "doubts": ["One determinant may give only part of the spin–orbit lowering of the free Ru, so thresholds that produce it may be too high.", "One determinant may give only part of the spin–orbit lowering of the free Ru⁺, so thresholds that produce it may be too high.", "One determinant may give only part of the spin–orbit lowering of the free Ru⁻, so thresholds that produce it may be too high.", "Some of these results are doubtful; see the notes after them."], "ionisation": {"vertical_ionisation_energy": {"eV": {"ωB97M-V": 6.19, "PBE0-D3(BJ)": 6.1, "r²SCAN-D4": 6.1, "B2GP-PLYP-D3(BJ)": 6.26, "CCSD(T)": 6.33}, "agreement": "They agree on its sign, and span 0.23 eV (4% of ωB97M-V's).", "of_which_eV": {"spin–orbit": 0.0}}, "adiabatic_ionisation_energy": {"eV": {"ωB97M-V": 6.03, "PBE0-D3(BJ)": 5.99, "r²SCAN-D4": 6.0, "B2GP-PLYP-D3(BJ)": 6.15, "CCSD(T)": 6.21}, "agreement": "They agree on its sign, and span 0.22 eV (4% of ωB97M-V's).", "of_which_eV": {"zero-point": 0.02, "spin–orbit": -0.01}}, "the_ion's_relaxation_from_the_neutral's_structure_in_ωB97M-V_eV": -0.18, "the_orbital_that_is_emptied_in_ωB97M-V": {"percent_on": {"Ru 4d": 93}, "rms_radius_Å": 1.2, "without_that_electron_it_is_a": "doublet"}}, "attachment": {"vertical_electron_affinity": {"eV": {"ωB97M-V": 0.2, "PBE0-D3(BJ)": 0.34, "r²SCAN-D4": 0.43, "B2GP-PLYP-D3(BJ)": 0.31, "CCSD(T)": 0.43}, "agreement": "They agree on its sign, and span 0.23 eV (115% of ωB97M-V's).", "of_which_eV": {"spin–orbit": 0.0}}, "adiabatic_electron_affinity": {"eV": {"ωB97M-V": 0.25, "PBE0-D3(BJ)": 0.38, "r²SCAN-D4": 0.46, "B2GP-PLYP-D3(BJ)": 0.35, "CCSD(T)": 0.47}, "agreement": "They agree on its sign, and span 0.22 eV (88% of ωB97M-V's).", "of_which_eV": {"zero-point": 0.03, "spin–orbit": 0.0}}, "anion's_vertical_detachment_energy": {"eV": {"ωB97M-V": 0.22, "PBE0-D3(BJ)": 0.36, "r²SCAN-D4": 0.44, "B2GP-PLYP-D3(BJ)": 0.33, "CCSD(T)": 0.45}, "agreement": "They agree on its sign, and span 0.23 eV (105% of ωB97M-V's).", "of_which_eV": {"spin–orbit": 0.0}}, "the_ion's_relaxation_from_the_neutral's_structure_in_ωB97M-V_eV": -0.01, "the_extra_electron's_orbital_in_the_relaxed_anion_in_ωB97M-V": {"percent_on": {"Ru 5s": 69, "Ru 4d": 4, "beyond the free atoms' filled and partly filled shells": 20}, "rms_radius_Å": 2.9, "without_that_electron_it_is_a": "singlet"}}, "breaking": {"a_threshold_is": "The least energy that an electron has to bring, for two parts at rest in their lowest forms. An ion can appear later than that, since no barrier or rate of breaking is calculated, and attachment happens only at the molecule's resonances, which aren't calculated either. A negative threshold means that the step gives out energy. To break a bond into neutrals or an ion pair, an electron usually has to excite the molecule first, which can take several eV more than the energy given. Only the breaks that are listed were calculated, and another, such as one within a ligand or the loss of H2 or HX, may need less.", "breaks": [{"parts": [{"species": "Ru", "name": "ruthenium atom", "spins": {"Ru": "quintet", "Ru⁺": "quartet", "Ru⁻": "quartet"}, "in_ωB97M-V_eV": {"adiabatic ionisation energy": 6.88, "adiabatic electron affinity": 0.95}}, {"species": "dmbd", "name": "2,3-dimethyl-1,3-butadiene", "spins": {"dmbd": "singlet", "dmbd⁺": "doublet"}, "in_ωB97M-V_eV": {"adiabatic ionisation energy": 8.38}, "notes": ["No form of dmbd⁻ was found that holds its electron and lies less than 1 eV above dmbd, in ωB97X-D3(BJ) and without zero-point energy."]}], "thresholds": [{"bond dissociation energy at 0 K": "Ru(dmbd) → Ru + dmbd", "eV": {"ωB97M-V": 2.36, "PBE0-D3(BJ)": 2.35, "r²SCAN-D4": 2.54, "B2GP-PLYP-D3(BJ)": 2.69, "CCSD(T)": 2.57}, "agreement": "They agree on its sign, and span 0.34 eV (14% of ωB97M-V's).", "of_which_eV": {"zero-point": -0.03, "spin–orbit": -0.03}}, {"dissociative ionisation": "e⁻ + Ru(dmbd) → Ru⁺ + dmbd + 2 e⁻", "eV": {"ωB97M-V": 9.24, "PBE0-D3(BJ)": 9.66, "r²SCAN-D4": 10.05, "B2GP-PLYP-D3(BJ)": 9.84, "CCSD(T)": 9.78}, "agreement": "They agree on its sign, and span 0.81 eV (9% of ωB97M-V's).", "of_which_eV": {"zero-point": -0.03, "spin–orbit": -0.18}, "dissociation_energy_of_Ru(dmbd)⁺_into_these_in_ωB97M-V_eV": 3.21}, {"dissociative ionisation": "e⁻ + Ru(dmbd) → Ru + dmbd⁺ + 2 e⁻", "eV": {"ωB97M-V": 10.74, "PBE0-D3(BJ)": 10.6, "r²SCAN-D4": 10.7, "B2GP-PLYP-D3(BJ)": 11.13, "CCSD(T)": 11.22}, "agreement": "They agree on its sign, and span 0.62 eV (6% of ωB97M-V's).", "of_which_eV": {"zero-point": -0.08, "spin–orbit": -0.03}, "dissociation_energy_of_Ru(dmbd)⁺_into_these_in_ωB97M-V_eV": 4.71}, {"dissociative attachment": "e⁻ + Ru(dmbd) → Ru⁻ + dmbd", "eV": {"ωB97M-V": 1.41, "PBE0-D3(BJ)": 1.57, "r²SCAN-D4": 1.7, "B2GP-PLYP-D3(BJ)": 1.83, "CCSD(T)": 1.54}, "agreement": "They agree on its sign, and span 0.42 eV (30% of ωB97M-V's).", "of_which_eV": {"zero-point": -0.03, "spin–orbit": -0.04}, "dissociation_energy_of_Ru(dmbd)⁻_into_these_in_ωB97M-V_eV": 1.66}, {"ion pair": "e⁻ + Ru(dmbd) → Ru⁻ + dmbd⁺ + e⁻", "eV": {"ωB97M-V": 9.79, "PBE0-D3(BJ)": 9.82, "r²SCAN-D4": 9.86, "B2GP-PLYP-D3(BJ)": 10.27, "CCSD(T)": 10.19}, "agreement": "They agree on its sign, and span 0.48 eV (5% of ωB97M-V's).", "of_which_eV": {"zero-point": -0.08, "spin–orbit": -0.04}}]}], "notes": ["In ωB97M-V the lowest dissociative ionisation here is e⁻ + Ru(dmbd) → Ru⁺ + dmbd + 2 e⁻, at 9.24 eV. It's the lowest in the other methods too."]}, "structures": [{"species": "Ru(dmbd)", "spin": "singlet", "in_ωB97X-D3(BJ)": {"parts": [{"part": "Ru", "count": 1, "Hirshfeld_charge_e": 0.29}, {"part": "dmbd", "count": 1, "distances_Å": {"Ru–C": [2.041, 2.041, 2.054, 2.054]}, "Hirshfeld_charge_e": -0.3}], "zero_point_energy_eV": 3.916, "atoms_Å": "Ru 0.000 0.000 0.000; C 0.446 2.003 -0.070; C 0.201 1.568 1.291; C 1.256 1.690 2.363; C -1.055 0.886 1.506; C -1.416 0.239 2.820; C -1.889 0.735 0.330; H 1.476 2.327 -0.280; H -0.297 2.596 -0.620; H 1.092 2.602 2.963; H 1.265 0.832 3.051; H 2.254 1.772 1.906; H -1.925 0.963 3.480; H -0.540 -0.148 3.359; H -2.112 -0.598 2.652; H -2.734 0.040 0.440; H -2.137 1.597 -0.305"}}, {"species": "Ru(dmbd)⁺", "spin": "doublet", "⟨S²⟩_in_ωB97M-V": 0.76, "spins_relaxed": ["doublet", "quartet"], "starts_relaxed": {"by the learned potential": 22, "by DFT": 3}, "in_ωB97X-D3(BJ)": {"parts": [{"part": "Ru", "count": 1, "Hirshfeld_charge_e": 0.65, "Hirshfeld_spin": 1.03}, {"part": "dmbd", "count": 1, "distances_Å": {"Ru–C": [2.07, 2.07, 2.104, 2.105]}, "Hirshfeld_charge_e": 0.35, "Hirshfeld_spin": -0.03}], "zero_point_energy_eV": 3.939, "atoms_Å": "Ru 0.000 0.000 0.000; C 0.470 2.016 -0.002; C 0.184 1.614 1.339; C 1.229 1.702 2.418; C -1.074 0.926 1.554; C -1.396 0.268 2.869; C -1.897 0.724 0.404; H 1.499 2.320 -0.227; H -0.282 2.504 -0.634; H 0.957 2.525 3.100; H 1.306 0.789 3.023; H 2.214 1.935 1.993; H -1.756 1.040 3.569; H -0.528 -0.217 3.335; H -2.199 -0.473 2.750; H -2.726 0.013 0.499; H -2.081 1.522 -0.325"}}, {"species": "Ru(dmbd)⁻", "spin": "doublet", "⟨S²⟩_in_ωB97M-V": 0.76, "spins_relaxed": ["doublet", "quartet"], "electronic_energies_of_other_low_spins_over_this_one_eV": {"quartet": {"ωB97M-V": 0.31, "PBE0-D3(BJ)": 0.32, "r²SCAN-D4": 0.28, "B2GP-PLYP-D3(BJ)": 0.6}}, "starts_relaxed": {"by the learned potential": 28, "by DFT": 5}, "in_ωB97X-D3(BJ)": {"parts": [{"part": "Ru", "count": 1, "Hirshfeld_charge_e": -0.31, "Hirshfeld_spin": 0.91}, {"part": "dmbd", "count": 1, "distances_Å": {"Ru–C": [2.051, 2.051, 2.061, 2.062]}, "Hirshfeld_charge_e": -0.68, "Hirshfeld_spin": 0.09}], "zero_point_energy_eV": 3.882, "atoms_Å": "Ru 0.000 0.000 0.000; C 0.424 2.015 -0.087; C 0.188 1.590 1.281; C 1.246 1.720 2.351; C -1.065 0.910 1.498; C -1.431 0.268 2.814; C -1.891 0.758 0.314; H 1.453 2.339 -0.307; H -0.322 2.614 -0.631; H 1.096 2.634 2.956; H 1.261 0.858 3.035; H 2.241 1.791 1.884; H -1.948 0.983 3.482; H -0.553 -0.124 3.351; H -2.116 -0.577 2.639; H -2.738 0.061 0.418; H -2.145 1.625 -0.315"}}], "notes_on_the_results": {"doubts": ["ωB97M-V is 0.54 eV from CCSD(T) for e⁻ + Ru(dmbd) → Ru⁺ + dmbd + 2 e⁻ (and over 0.35 eV for 2 more thresholds), so the main value is unsure.", "CCSD(T) is unsure, since its triples move it by 0.93 eV for e⁻ + Ru(dmbd) → Ru⁺ + dmbd + 2 e⁻ (and over 0.6 eV for 4 more thresholds)."]}, "run_times": ["ωB97X-D3(BJ) relaxations of a neutral species, with its vibrations, and its single points in four functionals and with spin–orbit coupling, and its ions at that structure, its Hartree–Fock orbitals and its dipole in small fields, in PySCF, 2 runs (16 to 17 atoms): 294 to 710 s each on 8 vCPUs (AMD EPYC).", "CCSD(T) in a quadruple-zeta basis, in PySCF, 6 runs (17 atoms): 1,116 to 7,924 s each on 32 vCPUs (AMD EPYC, Intel Xeon).", "search over the ions' shapes, conformers and spins, with the learned potential OrbMol-v2, 2 runs (16 to 17 atoms): 125 to 134 s each on 4 vCPUs (AMD EPYC).", "ωB97X-D3(BJ) relaxations of a cation, with its vibrations, and its single points in four functionals and with spin–orbit coupling, in PySCF, 2 runs (16 to 17 atoms): 214 to 750 s each on 8 vCPUs (AMD EPYC, Intel Xeon).", "ωB97X-D3(BJ) relaxations of an anion, with its vibrations, and its single points in four functionals and with spin–orbit coupling, in PySCF (17 atoms): 1,732 s on 8 vCPUs (AMD EPYC).", "ωB97X-D3(BJ) relaxations of a neutral species, with its vibrations, and its single points in four functionals and with spin–orbit coupling, and its ions at that structure, its Hartree–Fock orbitals and its dipole in small fields, in PySCF (1 atoms): 232 s on 4 vCPUs (AMD EPYC).", "CCSD(T) in a quadruple-zeta basis, in PySCF, 3 runs (1 atoms): 30 to 47 s each on 4 vCPUs (AMD EPYC).", "ωB97X-D3(BJ) relaxations of a cation, with its vibrations, and its single points in four functionals and with spin–orbit coupling, in PySCF (1 atoms): 106 s on 4 vCPUs (AMD EPYC).", "ωB97X-D3(BJ) relaxations of an anion, with its vibrations, and its single points in four functionals and with spin–orbit coupling, in PySCF (1 atoms): 84 s on 4 vCPUs (AMD EPYC).", "CCSD(T) in a quadruple-zeta basis, in PySCF, 3 runs (16 atoms): 173 to 896 s each on 16 vCPUs (AMD EPYC).", "ωB97X-D3(BJ) relaxations of an anion, in PySCF (16 atoms): 77 s on 8 vCPUs (AMD EPYC)."]}